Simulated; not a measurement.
{"formula": "SrLa2Mn2O7", "space_group": "I4mm", "property": "orbital make-up of the electronic states", "method": {"name": "r²SCAN+U (U = 1.7 eV on Mn), with Löwdin's projections of the states", "program": "our DFT code", "known_error": "In our tests on eleven compounds of Cr to Ni, VASP's U, which acts on other orbitals than our DFT code's, gave the d states 1 to 9 points more of the valence edge, in one made the lowest empty state another band's, and moved the d states' centre up by up to 0.4 eV and the anion's p down by up to 0.6 in the five where those were compared, while another choice of orbitals often changes a share by 10 to 60% of itself."}, "notes": ["Our DFT code projects the states on free atoms' orbitals, made orthogonal by Löwdin's method, and our own script averages over energy, so counts and shares are approximate.", "A shell's centre is the mean energy of the middle 80% of its filled states, over all its element's atoms, and its marks are the means around their 10% and 90% points. Its count includes its share of the bonds, so a formally empty shell has one too.", "What a shell has below the lowest energy that is counted, as in the 2s bands of N, O and F, is left out, so its count can be short.", "Energies are from the Fermi level, and states are counted down to −12 eV. A shell may have gaps between its marks, so its centre is a mean and needn't be a level. Weight in a distant band can pull a mark far out, and the centre too.", "The U lowers the filled states of the shell that it acts on and raises the empty ones, so these figures depend on its size.", "Densities of states are of both spins, and are converged to about 5%, except beside narrow peaks and in dips. Those at the Fermi level are averaged over about 0.1 eV, so beside a steep edge they take in its tail.", "The rest of the states lies in shells that aren't named, such as most elements' outer s, or in no orbital, as between the atoms. Most metals' empty p shells aren't projected on, so their neighbours' counts and shares take in part of that weight.", "The empty d shell of Sr is projected on for the shares, and not for the counts.", "The d shells of Sr and La are wide enough to take in part of the neighbours' states, so their weight in the filled states and at the Fermi level can be too high.", "The f shell of La is empty in the free atom, so its count is mixed in from other states, and its weight in the filled states and at the Fermi level depends much on the projection.", "The remaining notes are on the crystal's structure and ground state.", "r²SCAN+U can choose the wrong magnetic order, or give one to a crystal that really has none."], "caution": "The crystal's structure or ground state is in some doubt; see the notes after the results.", "values": {"filled_shells": {"La 5d": {"electrons_per_atom": 1.2, "centre_eV": -4.7, "lower_mark_eV": -6.6, "upper_mark_eV": -3.0}, "La 4f": {"electrons_per_atom": 0.2, "centre_eV": -3.8, "lower_mark_eV": -6.0, "upper_mark_eV": -2.7}, "Mn 3d": {"electrons_per_atom": 4.9, "centre_eV": -4.69, "lower_mark_eV": -6.9, "upper_mark_eV": -1.8}, "O 2p": {"electrons_per_atom": 5.0, "centre_eV": -4.36, "lower_mark_eV": -6.6, "upper_mark_eV": -2.8}}, "states_at_the_fermi_level_per_eV_per_atom": 0.065, "mean_states_per_eV_per_atom_in_ranges_from_the_fermi_level": {"−1.5 to 0 eV": 0.088, "−0.3 to 0 eV": 0.061, "0 to 0.3 eV": 0.075, "0 to 1.5 eV": 0.097}, "shares_at_the_fermi_level_percent": {"Mn 3d": 52, "O 2p": 39, "La 4f": 1, "La 5d": 1, "the rest": 7}, "states_at_the_fermi_level_per_eV_per_atom_of_its_element": {"Sr 4d": 0.003, "La 5d": 0.003, "La 4f": 0.003, "Mn 3d": 0.2, "O 2p": 0.044}}, "structure": {"cell": {"a": 3.89, "c": 20.442}, "sites": [["Sr", "2a", 0, 0, 0], ["La", "2a", 0, 0, 0.1788], ["La", "2a", 0, 0, 0.3656], ["Mn", "2a", 0, 0, 0.5843], ["Mn", "2a", 0, 0, 0.7801], ["O", "2a", 0, 0, 0.4773], ["O", "2a", 0, 0, 0.6861], ["O", "2a", 0, 0, 0.8797], ["O", "4b", 0, 0.5, 0.0909], ["O", "4b", 0, 0.5, 0.2803]], "relaxed_in": "r²SCAN+U (U = 1.7 eV on Mn)", "starting_structure": "a calculated one from the Alexandria database"}, "ground_state": {"method": "r²SCAN+U", "program": "our DFT code", "energy_above_hull_meV_per_atom": 13, "magnetic_order": "ferromagnetic", "kind_of_order_is_decided_in_this_method": false}, "notes_on_the_results": {"notes": ["Within 1.5 eV of the Fermi level the density of states, per eV and atom and averaged over about 0.1 eV, is highest (0.19) at the upper end of that range. Within 1.5 eV of the Fermi level it is lowest (0.040) at −0.55 eV.", "The remaining notes are on the crystal's structure and ground state.", "Another structure of this formula, one built by analogy with a form of SrLa₂Al₂O₇, in space group I4/mmm, lies 8 meV per atom below the crystal.", "The magnetic order is undecided, since the lowest states are too close to rank with confidence.", "The Mn ions lie on a symmetry axis and, by a rough count from the net moment, may have their d level partly filled, and no run started from a Jahn–Teller distortion that alternates from ion to ion. So r²SCAN+U could have missed a gap that needs such a distortion, or an order of the orbitals or charges.", "The electrons with a U may settle in several states, and this is the lowest that a search found in this cell.", "The crystal comes out as a metal with its U, which suits insulators: a U favours moments, and an order of charges or orbitals that would open a gap can be missed."]}, "run_times": {"this_property": ["Our DFT code, r²SCAN+U single point with density of states, 2 runs (12 atoms, 9×9×9 k-mesh, 17×17×17 k-mesh for the density of states, spin-polarised): 93 s to 2.4 min each on 16 vCPUs (AMD EPYC).", "Of these, the runs added for the analysis of the shells (methods run: r²SCAN+U) used 39 vCPU-minutes.", "Of these, the runs added for the analysis of the Fermi level (methods run: r²SCAN+U) used 25 vCPU-minutes.", "A calculation may also rest on runs that weren't added for it."]}}